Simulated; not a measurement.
{"title": "Te(C₂H₅)₂(g) → TeC₂H₅* + C₂H₅*, at two bonded surface atoms (bare Ga and bare P) on GaP(110)", "sort": "dissociative adsorption", "process": "epitaxy on GaP from the vapour, or its doping, pretreatment or contamination", "equation": "Te(C₂H₅)₂(g) → TeC₂H₅* + C₂H₅*", "surface": "GaP(110): unreconstructed, and the face of cleavage rather than the usual one of growth. It is clean. The site is two bonded surface atoms (Ga and P), which are bare. In the equation, * marks a group on the surface.", "molecules": ["diethyl telluride"], "series": [{"series": "dissociative adsorption, as the reaction changes (crystal: GaP; face: (110); cover of the other sites: none; at two bonded surface atoms (bare Ga and bare P))", "what_changes": "the reaction", "here": "Te(C₂H₅)₂(g) → TeC₂H₅* + C₂H₅*"}, {"series": "dissociative adsorption, as the crystal changes (reaction: Te(C₂H₅)₂(g) → TeC₂H₅* + C₂H₅*; face: (110); cover of the other sites: none; site: two bonded surface atoms)", "what_changes": "the crystal", "here": "GaP, at two bonded surface atoms (bare Ga and bare P)"}], "method": {"slab": "The slab has 5 atomic layers, and was built at the bulk's r²SCAN+rVV10 lattice constants. Its lowest layer is held, as is the underside's ending of H. The top's reconstruction and cover were chosen, and weren't tested against others. For this record DFT relaxed all but the 24 held atoms of the slab's 72 (Ga₃₀P₃₀H₁₂), in a periodic cell of 11.53 by 10.87 Å at 90° (1.25 nm²) that is 27.5 Å high. Any DFT that went into making the slab beforehand, as for its lattice constants, was done in our DFT code, another plane-wave PAW code.", "dft": "Plane-wave PAW DFT in VASP 6.6.1, with a cutoff of 500 eV, a 2×2 mesh of k-points shifted from Γ by 0.5 and 0.5 of a step, Gaussian smearing of 0.02 eV and a dipole correction. Each gas is one molecule in a box, at the same cutoff. The PAW datasets are VASP's C_GW_new, Ga_d, H_GW, P_h and Te, whose projectors are applied in real space on slabs. Structures were converged on r²SCAN+rVV10's own forces, to 0.03 eV/Å unless a doubt says otherwise, by our optimiser, in which a learned potential only chooses the next point. Each energy is then a single point from a fresh start, with its total moment held at a whole number. Where a closed shell on a slab had orbitals that polarise easily, or a narrow gap, a start with opposed moments was tried too, and a triplet if that won, if the gap was narrow or, in r²SCAN+rVV10, if one atom had filled and empty levels close together. A molecule with a small gap was tried at other total moments. Other methods began from r²SCAN+rVV10's moments, and on a slab kept an open shell's total. The lowest state is given, and that search can miss a lower one. The values in HSE06-D3(BJ), rev-vdW-DF2 and RPBE are such single points on r²SCAN+rVV10's structures, and not those methods' own minima or saddles. RPBE has no dispersion term, so can put a state that dispersion binds, as it does a large adsorbed molecule, far too high. Short launches in RPBE start each run, seed its spins, and print the charges of r²SCAN+rVV10's orbitals, which they then hold still. Their energies and forces, of which VASP can warn, aren't used.", "search": "Paths were searched with the potential PET-MAD (PET-MAD-S 1.6, learned from r²SCAN without spin), with D3(BJ) added. From 2 choices of reacting atoms it relaxed 112 poses with the bonds half made, tried to climb from 22 of them to saddles, and drove the bonds from 26 other starts, and found 12 paths, repeats included. The choices were of these sorts: TeC₂H₅ goes to the Ga atom and C₂H₅ to the P atom; TeC₂H₅ goes to the P atom and C₂H₅ to the Ga atom. 5 of the lowest paths were then tried in DFT. The record gives one that runs downhill from the gas if there is one, and otherwise the lowest, preferring those without side reactions. Each saddle has a negative curvature in DFT, and was followed down on both sides. A lower path, or another reaction altogether, may exist. Any barrier between the gas and the path's start wasn't searched for in DFT.", "zero_point_terms": "They are harmonic, from the vibrations of 17 atoms at and around the reacting bonds, with all the others held. Each is for r²SCAN+rVV10's own states, and needn't suit a method whose value is between others. None is given for a value whose free molecule isn't wholly among those atoms. DFT's are from central differences of 0.03 Å, which soften the turning of an X–H, so that a free H₂'s or HF's reads up to about 200i cm⁻¹. "}, "known_errors": ["This sort of step missed our check against measurements. Against 3 measured activation energies of hydrides' and HCl's sticking on Si(001) and Ge(001), with zero-point terms added and the lowest of our mechanisms for each, r²SCAN+rVV10 was off by 0.33 eV on average (98% of their mean size), and too low in each. On the same structures the error was 0.26 eV (77%) in HSE06-D3(BJ), 0.21 eV (62%) in rev-vdW-DF2, 0.19 eV (57%) in RPBE. An apparent activation energy of sticking is only a rough measure of the saddle's energy from the gas. These checks, and any counts of repeated searches, are from calculations in our DFT code, another code. On our DFT code's structures for 81 cases, VASP's barriers and energies differed from that code's by a mean 0.016 eV in r²SCAN+rVV10 (1.4% of their mean size), by 0.009 eV or less in HSE06-D3(BJ) and RPBE (under 1%), and by 0.031 eV in rev-vdW-DF2 (3%). In the 38 quickest of 64 cases that were repeated whole, r²SCAN+rVV10's values differed by a median 0.013 eV (1%). But three of those searches ended with another path or site, and had values up to fourfold, or 1.5 eV, apart.", "In 94 random steps of this kind, a second search with two to four times the tries found a path more than 0.1 eV lower, or one with no barrier, in 6, where barriers averaged 1.0 eV. Six slower ones hadn't ended, and neither search can find a mechanism that wasn't among its routes.", "In our DFT code, a finer k-mesh moved barriers and reaction energies by under 0.01 eV on average (under 1%), and by 0.17 eV at most.", "Energies are electronic ones, extrapolated to no smearing, with no zero-point, thermal or entropy terms and no spin–orbit coupling. They hold for this slab and coverage, and the slab's size wasn't varied for this case."], "reacting_bonds": {"site_and_mechanism": "TeC₂H₅ goes to the Ga atom and C₂H₅ to the P atom", "bonds_to_form": ["Te73–Ga5", "C74–P2"], "bonds_to_break": ["Te73–C74"]}, "outcome": "One saddle was found on the path.", "values": [{"quantity": "barrier", "definition": "The energy of the saddle less that of the path's start.", "eV": {"r²SCAN+rVV10": 1.9, "HSE06-D3(BJ)": 2.03, "rev-vdW-DF2": 1.74, "RPBE": 1.74}, "agreement": "The slab's 3 methods with dispersion span 0.29 eV, or 15% of r²SCAN+rVV10's value.", "zero_point_term_to_add_eV": {"r²SCAN+rVV10": -0.07}}, {"quantity": "saddle's energy from the gas", "definition": "The energy of the saddle less that of the reactants apart. It's negative where the saddle lies below the gas's level.", "eV": {"r²SCAN+rVV10": 0.4, "HSE06-D3(BJ)": 0.31, "rev-vdW-DF2": 0.34, "RPBE": 1.37}, "agreement": "The slab's 3 methods with dispersion agree on the sign, and span 0.09 eV, or 23% of r²SCAN+rVV10's value. RPBE, without dispersion, has the same sign as r²SCAN+rVV10."}, {"quantity": "reverse barrier", "definition": "The energy of the saddle less that of the path's end.", "eV": {"r²SCAN+rVV10": 2.33, "HSE06-D3(BJ)": 2.53, "rev-vdW-DF2": 2.14, "RPBE": 1.94}, "agreement": "The slab's 3 methods with dispersion span 0.39 eV, or 17% of r²SCAN+rVV10's value.", "zero_point_term_to_add_eV": {"r²SCAN+rVV10": -0.07}}, {"quantity": "adsorption energy", "definition": "The energy of the path's start less that of the reactants apart. It's negative where the gas binds, before it reacts. Only places near the reacting sites were searched.", "eV": {"r²SCAN+rVV10": -1.5, "HSE06-D3(BJ)": -1.72, "rev-vdW-DF2": -1.4, "RPBE": -0.36}, "agreement": "The slab's 3 methods with dispersion agree on the sign, and span 0.32 eV, or 21% of r²SCAN+rVV10's value. RPBE, without dispersion, has the same sign as r²SCAN+rVV10."}, {"quantity": "reaction energy", "definition": "The energy of the path's end less that of the reactants apart. It's negative where the step releases energy. The product is the minimum in which this path ends, and may not be the lowest.", "eV": {"r²SCAN+rVV10": -1.93, "HSE06-D3(BJ)": -2.22, "rev-vdW-DF2": -1.8, "RPBE": -0.56}, "agreement": "The slab's 3 methods with dispersion agree on the sign, and span 0.42 eV, or 22% of r²SCAN+rVV10's value. RPBE, without dispersion, has the same sign as r²SCAN+rVV10."}, {"quantity": "reaction energy to the lowest product found", "definition": "The same equation's energy, to the lowest product of a separate search over sites and conformers, which a learned potential proposed and DFT relaxed. No path to that product was calculated. This case's series take this value. Its route or site, before it relaxed: TeC₂H₅ goes to the Ga atom and C₂H₅ to the P atom. In it P2 is bonded to C74, Ga4, Ga14 and Ga5; Ga5 is bonded to P3, P17, P2 and Te73; Te73 is bonded to C81 and Ga5; C74 is bonded to H79, H80, C75 and P2.", "eV": {"r²SCAN+rVV10": -2.02, "HSE06-D3(BJ)": -2.31, "rev-vdW-DF2": -1.87, "RPBE": -0.57}, "agreement": "The slab's 3 methods with dispersion agree on the sign, and span 0.44 eV, or 22% of r²SCAN+rVV10's value. RPBE, without dispersion, has the same sign as r²SCAN+rVV10."}], "rate_constants": {"about": "log₁₀ of rates in s⁻¹ over one saddle at one site, by harmonic transition-state theory. Each takes its method's energies, and r²SCAN+rVV10's quantum vibrations of the atoms that the zero-point terms cover, with those under 50 cm⁻¹ raised to that. The spread is that of the methods with dispersion. It isn't the whole error, since tunnelling, other paths, anharmonic motion and the other atoms' entropy are left out. None is given where a barrier is too low for the theory, or from a molecule that the method binds by under 3kT. They haven't been checked against measurements, and aren't rates of growth or etching.", "tables": [{"of": "From the path's start over the saddle. The molecule can desorb instead, so this doesn't rank gases by how readily they react.", "rates": [{"celsius": 400, "log10_per_second": {"r²SCAN+rVV10": -0.2, "HSE06-D3(BJ)": -1.2, "rev-vdW-DF2": 1.0, "RPBE": 1.0}, "spread_in_decades": 2.2}, {"celsius": 550, "log10_per_second": {"r²SCAN+rVV10": 2.4, "HSE06-D3(BJ)": 1.6, "rev-vdW-DF2": 3.3, "RPBE": 3.4}, "spread_in_decades": 1.7}, {"celsius": 700, "log10_per_second": {"r²SCAN+rVV10": 4.1, "HSE06-D3(BJ)": 3.5, "rev-vdW-DF2": 5.0, "RPBE": 5.0}, "spread_in_decades": 1.5}]}, {"of": "Backwards from the path's end over the saddle.", "rates": [{"celsius": 400, "log10_per_second": {"r²SCAN+rVV10": -3.4, "HSE06-D3(BJ)": -4.9, "rev-vdW-DF2": -2.0, "RPBE": -0.5}, "spread_in_decades": 2.9}, {"celsius": 550, "log10_per_second": {"r²SCAN+rVV10": -0.2, "HSE06-D3(BJ)": -1.5, "rev-vdW-DF2": 0.9, "RPBE": 2.2}, "spread_in_decades": 2.4}, {"celsius": 700, "log10_per_second": {"r²SCAN+rVV10": 2.0, "HSE06-D3(BJ)": 0.9, "rev-vdW-DF2": 3.0, "RPBE": 4.0}, "spread_in_decades": 2.1}]}]}, "notes": ["HSE06-D3(BJ)'s exact exchange is on VASP's coarser grid (PRECFOCK = Fast). "], "states": {"about": "All of these are r²SCAN+rVV10's, unless a key names another method. An atom's number is its place in the cell, and a bonded neighbour is any atom within about 1.3 times the sum of the covalent radii, which at a saddle can be a mere contact. Energies count from the surface before the step, with any arriving gas far away. An imaginary wavenumber is from DFT's curvature along a direction that the optimiser's model gave, so its size is roughly a lower limit. A slab's gap and edges are those of the whole thin slab at its k-points, surface states and underside included, so they aren't the material's own. Those points omit Γ, so they can overstate even the slab's gap, and serve only to compare states. Where a molecule has no bound empty level, its LUMO is a state of its box. The dipole is the whole cell's, and is positive where its positive end is on top. Bader's charges are from VASP's smooth valence density, in basins that critic2 found, and in tests lay up to 0.23 e from those of our DFT code (about 6% of Si's, and 10% of H's). ", "in_order": [{"state": "the surface before the step", "is": "a minimum", "bonded_neighbours_Å": {"P2": "Ga5 2.31, Ga4 2.31, Ga14 2.37", "Ga5": "P2 2.31, P3 2.31, P17 2.32"}, "bader_charges_e": {"P2": -0.76, "Ga5": 0.8}, "gap_eV": {"r²SCAN+rVV10": 1.87, "HSE06-D3(BJ)": 2.34}, "band_edges_from_the_vacuum_eV": {"r²SCAN+rVV10": {"highest_filled": -5.79, "lowest_empty": -3.92}, "HSE06-D3(BJ)": {"highest_filled": -6.03, "lowest_empty": -3.69}}, "dipole_e_Å": -0.24}, {"state": "the arriving gas", "is": "a molecule of C₄H₁₀Te", "lengths_Å": {"Te73–C74": 2.16}, "bonded_neighbours_Å": {"Te73": "C74 2.16, C81 2.16", "C74": "H80 1.09, H79 1.09, C75 1.52, Te73 2.16"}, "bader_charges_e": {"Te73": 0.33, "C74": -0.24}, "homo_lumo_gap_eV": {"r²SCAN+rVV10": 3.61, "HSE06-D3(BJ)": 4.23}}, {"state": "the path's start", "is": "a minimum", "energy_eV": -1.5, "lengths_Å": {"Te73–Ga5": 2.77, "C74–P2": 3.76, "Te73–C74": 2.17}, "bonded_neighbours_Å": {"P2": "Ga4 2.30, Ga14 2.36, Ga5 2.36", "Ga5": "P17 2.34, P3 2.35, P2 2.36, Te73 2.77", "Te73": "C81 2.17, C74 2.17, Ga5 2.77", "C74": "H79 1.09, H80 1.09, C75 1.52, Te73 2.17"}, "bader_charges_e": {"P2": -0.8, "Ga5": 0.78, "Te73": 0.5, "C74": -0.27, "sum over the atoms from the gas": 0.25}, "gap_eV": {"r²SCAN+rVV10": 1.9, "HSE06-D3(BJ)": 2.37}, "dipole_e_Å": 0.47}, {"state": "the saddle", "is": "a saddle", "energy_eV": 0.4, "lengths_Å": {"Te73–Ga5": 2.72, "C74–P2": 2.61, "Te73–C74": 3.01}, "angles_deg": {"C74–Te73–Ga5": 68, "Te73–C74–P2": 94}, "imaginary_wavenumber_per_cm": 267, "bonded_neighbours_Å": {"P2": "Ga4 2.31, Ga14 2.37, Ga5 2.41", "Ga5": "P17 2.34, P3 2.36, P2 2.41, Te73 2.72", "Te73": "C81 2.18, Ga5 2.72", "C74": "H79 1.07, H80 1.08, C75 1.48"}, "bader_charges_e": {"P2": -0.74, "Ga5": 0.79, "Te73": 0.04, "C74": -0.1, "sum over the atoms from the gas": 0.11}, "gap_eV": {"r²SCAN+rVV10": 1.3, "HSE06-D3(BJ)": 1.7}, "dipole_e_Å": 0.38}, {"state": "the path's end", "is": "a minimum", "energy_eV": -1.93, "lengths_Å": {"Te73–Ga5": 2.58, "C74–P2": 1.86, "Te73–C74": 4.25}, "bonded_neighbours_Å": {"P2": "C74 1.86, Ga4 2.34, Ga14 2.38, Ga5 2.41", "Ga5": "P3 2.35, P17 2.37, P2 2.41, Te73 2.58", "Te73": "C81 2.18, Ga5 2.58", "C74": "H79 1.10, H80 1.10, C75 1.52, P2 1.86"}, "bader_charges_e": {"P2": -0.17, "Ga5": 0.79, "Te73": -0.1, "C74": -0.44, "sum over the atoms from the gas": -0.58}, "gap_eV": {"r²SCAN+rVV10": 1.24, "HSE06-D3(BJ)": 1.75}, "dipole_e_Å": -0.05}]}, "structures": {"about": "Positions in Å of the reacting groups and the atoms that hold them, with the vacuum along +z. The slab is periodic in its plane, so two bonded atoms may be printed a cell apart. The minima and saddles are r²SCAN+rVV10's.", "the path's start": "P2 3.87 1.16 15.18; P3 7.70 1.10 15.14; Ga4 1.95 2.27 14.58; Ga5 5.81 2.46 14.82; Ga14 3.85 -0.01 13.14; P17 5.77 4.00 13.05; Te73 6.03 4.00 17.12; C74 5.60 2.26 18.34; C75 6.01 2.43 19.79; H76 5.73 1.54 20.36; H77 7.09 2.56 19.89; H78 5.52 3.30 20.25; H79 4.53 2.10 18.22; H80 6.12 1.43 17.85; C81 8.18 3.85 17.41; C82 8.69 4.81 18.47; H83 9.78 4.70 18.56; H84 8.48 5.85 18.19; H85 8.25 4.62 19.45; H86 8.36 2.80 17.64; H87 8.59 4.09 16.43", "the saddle": "P2 3.86 1.21 15.08; P3 7.67 1.12 15.14; Ga4 1.88 2.29 14.57; Ga5 5.83 2.59 14.91; Ga14 3.86 -0.07 13.09; P17 5.77 4.01 13.05; Te73 5.99 4.01 17.22; C74 4.51 1.41 17.60; C75 4.10 0.62 18.78; H76 3.36 -0.13 18.47; H77 4.93 0.08 19.23; H78 3.61 1.24 19.53; H79 3.92 2.25 17.30; H80 5.44 1.19 17.11; C81 8.13 3.76 17.52; C82 8.63 4.66 18.63; H83 9.71 4.54 18.75; H84 8.43 5.71 18.40; H85 8.16 4.42 19.59; H86 8.31 2.70 17.72; H87 8.58 4.03 16.56", "the path's end": "P2 3.90 1.33 14.94; P3 7.69 1.10 15.17; Ga4 1.80 2.31 14.60; Ga5 5.92 2.65 15.02; Ga14 3.86 -0.07 13.02; P17 5.78 3.99 13.07; Te73 5.85 3.95 17.24; C74 4.03 0.20 16.41; C75 2.74 -0.43 16.92; H76 2.19 -0.94 16.13; H77 2.96 -1.15 17.71; H78 2.06 0.33 17.33; H79 4.51 0.79 17.19; H80 4.75 -0.57 16.12; C81 8.01 3.80 17.57; C82 8.43 4.69 18.72; H83 9.51 4.62 18.87; H84 8.19 5.74 18.51; H85 7.94 4.41 19.65; H86 8.24 2.75 17.74; H87 8.46 4.13 16.63"}, "run_times": ["relaxations with the learned potential PET-MAD and D3(BJ) (72 atoms): 32 s on 8 vCPUs (AMD EPYC).", "search for the step's paths with the learned potential PET-MAD and D3(BJ) (87 atoms): 3,352 s on 16 vCPUs (Intel Xeon).", "r²SCAN+rVV10 relaxation in VASP, with the learned potential PET-MAD choosing the steps, 7 runs (72 to 87 atoms): 580 to 1,175 s each on 32 vCPUs (AMD EPYC, Intel Xeon).", "r²SCAN+rVV10 single point in VASP, after a rough start in RPBE, 10 runs (72 to 87 atoms): 413 to 2,105 s each on 32 vCPUs (AMD EPYC, Intel Xeon).", "r²SCAN+rVV10 relaxation of a molecule in VASP, with the learned potential PET-MAD choosing the steps (15 atoms): 243 s on 8 vCPUs (AMD EPYC).", "r²SCAN+rVV10 single point of a molecule in VASP, after a rough start in RPBE (15 atoms): 425 s on 8 vCPUs (AMD EPYC).", "r²SCAN+rVV10 search for saddles and their ends in VASP, with the learned potential PET-MAD choosing the steps (87 atoms): 23,375 s on 32 vCPUs (Intel Xeon).", "rev-vdW-DF2 single point of a molecule in VASP, after a rough start in RPBE (15 atoms): 259 s on 8 vCPUs (Intel Xeon).", "RPBE single point of a molecule in VASP, after a rough start in RPBE (15 atoms): 131 s on 8 vCPUs (AMD EPYC).", "HSE06-D3(BJ) single point of a molecule in VASP, after a rough start in RPBE (15 atoms): 164 s on 8 vCPUs (Intel Xeon).", "rev-vdW-DF2 single point in VASP, after a rough start in RPBE, 5 runs (72 to 87 atoms): 254 to 1,021 s each on 32 vCPUs (AMD EPYC, Intel Xeon).", "RPBE single point in VASP, after a rough start in RPBE, 5 runs (72 to 87 atoms): 187 to 486 s each on 32 vCPUs (AMD EPYC, Intel Xeon).", "HSE06-D3(BJ) single point in VASP, after a rough start in RPBE, 5 runs (72 to 87 atoms): 1,856 to 13,492 s each on 32 vCPUs (AMD EPYC).", "r²SCAN+rVV10 force constants by finite differences in VASP, 4 runs (72 to 87 atoms): 5,580 to 24,815 s each on 32 vCPUs (AMD EPYC, Intel Xeon).", "r²SCAN+rVV10 force constants by finite differences in VASP (15 atoms): 4,100 s on 8 vCPUs (Intel Xeon).", "search for the lowest product with the learned potential PET-MAD and D3(BJ) (87 atoms): 397 s on 16 vCPUs (AMD EPYC)."]}